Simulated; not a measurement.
{"formula": "PbSnCl4", "space_group": "P2_1/c", "property": "electric field gradients and quadrupole couplings", "method": {"name": "r²SCAN+rVV10", "program": "dft", "known_error": "In our tests on 74 crystals, 83 quadrupole couplings of various elements lay typically 10% from the measured ones, and within 25% four times in five, though small ones can be far off."}, "notes": ["The gradients are for atoms at rest. Vzz is the tensor's principal value of largest size. A coupling is the size of eQVzz/h, for the isotope's tabulated quadrupole moment Q (Stone, IAEA, INDC(NDS)-0833, 2021). A site's number counts its element's sites in the structure's order.", "Spin–orbit coupling is left out, which can move the gradients at and beside Pb and Sn. In our tests it moved some heavy elements' by next to nothing, and Bi's in Bi₂Se₃ by over half.", "We haven't compared a gradient at Pb with measurement, so the known error doesn't cover it.", "The remaining notes are on the crystal's structure and ground state.", "Without spin–orbit coupling, the gap in r²SCAN+rVV10 of a halide of Tl or Pb is typically about 10% too narrow.", "With spin–orbit coupling a gap in r²SCAN+rVV10 is usually too narrow, so it needn't be nearer the real one than the gap without."], "structure": {"cell": {"a": 7.009, "b": 7.014, "c": 7.012, "beta": 90.29}, "sites": [["Pb", "2a", 0, 0, 0], ["Sn", "2d", 0.5, 0, 0.5], ["Cl", "4e", 0.1577, 0.1519, 0.3497], ["Cl", "4e", 0.3469, 0.6589, 0.3395]], "relaxed_in": "r²SCAN+rVV10", "starting_structure": "a calculated one from the Alexandria database"}, "values": {"sites": {"Pb": {"Vzz_1e21_V_per_m2": 9.67, "asymmetry": 0.1}, "Sn": {"Vzz_1e21_V_per_m2": 3.67, "asymmetry": 0.15}, "Cl1": {"Vzz_1e21_V_per_m2": -8.29, "asymmetry": 0.17, "Vzz_axis": "at 87° to its shortest bond (to Sn)", "isotope": "35Cl", "quadrupole_coupling_size_MHz": 16.4, "highest_NQR_line_MHz": 8.23}, "Cl2": {"Vzz_1e21_V_per_m2": -8.46, "asymmetry": 0.17, "Vzz_axis": "at 88° to its shortest bond (to Sn)", "isotope": "35Cl", "quadrupole_coupling_size_MHz": 16.7, "highest_NQR_line_MHz": 8.39}}}, "ground_state": {"method": "r²SCAN+rVV10", "program": "dft", "energy_above_hull_meV_per_atom": 56, "magnetic_order": "none"}, "notes_on_the_results": {"notes": ["By Löwdin's projections, Cl1's p orbital along the axis of Vzz holds 1.94 electrons, and the two across it 1.76 each on average; Cl2's p orbital along the axis of Vzz holds 1.94 electrons, and the two across it 1.76 each on average. These counts move charge from anions to cations, so they compare only between sites with like neighbours, and to about 0.03 electron. In our tests an imbalance of under 0.2 electron followed the gradient poorly."]}, "run_times": {"this_property": ["r²SCAN+rVV10 single point with electric field gradients (12 atoms, 108 k-points): 9 s on 16 vCPUs (Intel Xeon).", "r²SCAN+rVV10 single point (12 atoms, 108 k-points): 14 s on 16 vCPUs (Intel Xeon).", "Together these used 6.1 vCPU-minutes."]}}